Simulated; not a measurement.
{"material": "amorphous SiO₂/largely crystalline HfO₂ with an oxide layer of 75% W and 25% Lu", "family": "dipole layers between amorphous silica and largely crystalline hafnia", "design": {"dopant": "Lu", "codopant": "W", "share": 75}, "added_cations_1e14_per_cm2": {"Lu": 1.81, "W": 5.44}, "method": "Learned potentials made this structure. NEP89 quenched the two films, and PET-MAD relaxed them, and then, with every mass set to 25 u, melted the middle of the stack at 5000 K, held it at 3200 K for 4.5 ps, cooled it to 1400 K in 9 ps and then to 100 K, and relaxed it. r²SCAN at 500 eV (PAW, Γ point, dipole correction) then relaxed it for up to 12 steps, towards 0.12 eV/Å. Atoms tagged 0 stayed where the potentials put them, and those tagged 2 moved as one body. The undoped stacks' and crystalline oxides' values were calculated beforehand in the DFT code, with the same PAW files. A threshold shift is the vacuum step of a blank, which is the same stack with a layer of HfO₂, less this stack's.", "check_against_measurements": "This method missed its check: for six elements, differences between mean shifts were 0.32 V off, where 0.25 was allowed and predicting no change gives 0.44. That supports a large change's direction, and not its size. The other quantities are unchecked. No measured shift was compared for Lu. No measured shift was compared for W.", "limits": "There is no silicon channel, gate metal or fixed charge, and the layer was put at the interface by hand. The potentials have no explicit long-range electrostatics. PET-MAD's energies favour large dipoles more than r²SCAN's do, so it probably exaggerates differences between layers. The slab's free faces can set its gap. The melt's height is fixed by an assumed volume for each oxide, which the added thickness mostly repeats.", "note": "This is one small glass. Its step scatters from glass to glass by 0.6 to 1.2 V, depending on the layer, so only the mean of many is a prediction. A state's shares are as the DFT code divides it among the atoms, and another division would give other shares.", "zero_of_the_shifts": "The blank only adds HfO₂ to HfO₂, which should shift nothing, yet its vacuum step lies 0.26 ± 0.05 V from that of the stack with no layer, for an unknown cause. So the zero of these shifts is unsure by about that much, and those from the blank were mostly more negative than the measured ones. This layer's mean shift is negative from the blank and positive from the stack with no layer, so the calculation doesn't show which way it moves a threshold.", "threshold_shift_of_all_cells_V": {"mean": -0.038, "standard_error": 0.074, "cells": 126, "mean_from_the_stack_with_no_layer": 0.243}, "r2SCAN": {"vacuum_step_hafnia_less_silica_eV": -2.578, "slab_gap_eV": 3.219, "highest_filled_state_shares": {"Si": 0.01, "O": 0.87, "Hf": 0.0, "W": 0.0, "Lu": 0.1}, "lowest_empty_state_shares": {"Si": 0.0, "O": 0.4, "Hf": 0.04, "W": 0.54, "Lu": 0.02}, "threshold_shift_V": 1.331, "largest_force_left_eV_per_angstrom": 0.089, "dopants": {"Lu": {"effective_coordination_number": 4.87, "oxygen_bond_angstrom": 2.17, "share_of_its_oxygens_on_Si": 0.11, "share_of_its_oxygens_on_Hf": 0.33}, "W": {"effective_coordination_number": 4.32, "oxygen_bond_angstrom": 1.825, "share_of_its_oxygens_on_Si": 0.12, "share_of_its_oxygens_on_Hf": 0.42}}, "Si_O_Si_bridges": 46, "oxygens_on_one_Si": 4, "O_O_bonds": 0}, "structure_from_the_learned_potentials": {"cell_angstrom": [10.5, 10.5, 30.0], "elements": "Si O O O O O O Si O Si O O Si O Si Si O O O O O O O Si O Si Si Si O Si O O Si O Si O O O Si Si O O O O O O Si Si O O O O O O Si Si O O O O O Si Si O O O O Si O Si O Si Hf O O Hf O O Hf Hf Hf O O Hf O O Hf O O O O O O Hf Hf O O Hf O O O O O O O O Hf O O Hf O O Hf Hf O O Hf O O O O O O Hf O Hf O O O Hf O O O Hf Hf Hf Hf O O O O O Hf Hf O O O O O O O O W W W O O Lu O O O O Lu O W O O W O O O O W", "tags": "11101010101011101001100101010110001111101001011000011100110100110100000121111222111222112121221211121112111222122122121122212111121221212121222211111111111111111111111111111", "positions_angstrom": [[7.714, 4.105, 11.741], [1.915, 0.96, 11.644], [9.04, 4.626, 12.466], [4.388, 4.452, 5.965], [6.065, 9.287, 15.514], [7.135, 4.186, 5.898], [0.962, 5.42, 13.062], [8.097, 5.47, 6.273], [7.513, 2.504, 11.886], [2.338, 1.19, 5.709], [6.328, 1.526, 9.689], [5.652, 2.505, 7.342], [5.573, 7.67, 9.524], [6.023, 9.112, 10.06], [9.919, 5.901, 12.927], [0.326, 8.301, 8.334], [8.1, 9.143, 11.548], [5.387, 7.601, 7.943], [7.51, 8.94, 6.876], [6.062, 0.336, 12.014], [9.129, 4.238, 17.565], [2.685, 3.723, 7.677], [7.8, 0.941, 7.467], [2.171, 5.132, 12.012], [9.202, 10.196, 5.321], [6.186, 1.761, 11.295], [0.176, 9.542, 5.652], [2.585, 7.764, 10.486], [9.549, 5.746, 5.572], [2.033, 2.237, 10.718], [9.735, 7.099, 11.862], [5.148, 8.707, 5.681], [6.307, 1.23, 8.114], [0.181, 9.492, 7.266], [1.489, 10.017, 12.244], [6.387, 4.834, 12.372], [9.641, 8.305, 9.463], [4.112, 7.373, 10.137], [7.304, 5.303, 8.996], [5.132, 10.328, 5.937], [6.824, 6.64, 9.799], [1.743, 5.409, 5.737], [5.978, 4.854, 8.179], [3.727, 5.115, 12.531], [0.517, 6.892, 7.544], [3.311, 2.051, 9.653], [4.98, 4.09, 12.694], [0.481, 6.482, 5.97], [0.49, 7.967, 5.184], [2.345, 2.781, 5.252], [3.814, 0.568, 5.392], [2.565, 8.85, 11.741], [1.72, 8.386, 9.246], [1.981, 6.308, 10.914], [2.765, 4.144, 6.107], [6.256, 7.944, 6.612], [7.828, 4.326, 10.145], [4.632, 6.522, 15.467], [8.501, 5.274, 7.849], [1.962, 3.609, 11.533], [6.557, 0.323, 5.274], [7.849, 10.387, 6.205], [6.492, 9.311, 11.616], [0.094, 9.589, 11.574], [1.267, 0.123, 5.08], [0.982, 2.394, 9.445], [5.297, 0.058, 7.563], [2.272, 2.344, 8.422], [1.971, 1.234, 7.293], [5.749, 4.013, 6.788], [7.004, 6.656, 5.993], [9.497, 8.516, 11.095], [10.016, 2.164, 24.485], [4.722, 0.625, 20.526], [7.083, 9.393, 19.37], [0.362, 5.676, 20.859], [9.966, 3.67, 20.785], [3.618, 3.912, 24.912], [2.176, 7.411, 23.39], [4.766, 5.661, 24.478], [3.016, 4.059, 19.233], [7.215, 2.168, 19.297], [4.145, 8.678, 20.021], [10.014, 5.663, 24.494], [6.016, 5.662, 22.893], [6.058, 0.411, 24.859], [0.845, 2.137, 20.808], [1.936, 3.97, 21.243], [8.866, 7.414, 24.92], [9.766, 2.085, 18.586], [8.87, 0.42, 24.92], [9.944, 0.597, 20.786], [8.867, 3.912, 24.915], [4.765, 9.158, 24.484], [0.431, 9.225, 20.767], [0.766, 9.156, 22.908], [1.372, 10.267, 13.823], [8.455, 3.858, 19.432], [4.147, 4.042, 17.465], [0.809, 3.914, 24.858], [6.822, 7.359, 20.996], [1.621, 5.602, 19.267], [5.302, 1.935, 16.367], [3.294, 9.16, 23.096], [1.83, 7.354, 21.226], [6.559, 7.751, 17.709], [2.771, 7.355, 19.344], [8.545, 2.164, 23.096], [0.81, 0.413, 24.858], [7.431, 7.413, 23.386], [9.772, 7.571, 21.025], [3.618, 7.411, 24.911], [10.017, 9.162, 24.495], [5.849, 5.472, 20.701], [8.544, 9.165, 23.109], [3.29, 5.662, 23.095], [8.47, 0.465, 19.347], [0.772, 2.162, 22.903], [7.183, 3.934, 21.267], [7.227, 0.452, 21.287], [0.764, 5.666, 22.906], [3.297, 2.16, 23.102], [6.059, 3.918, 24.858], [5.939, 2.162, 20.835], [3.618, 0.409, 24.914], [5.793, 9.34, 20.848], [1.948, 0.305, 21.228], [4.265, 5.935, 19.541], [9.202, 5.729, 19.702], [7.432, 0.414, 23.392], [6.839, 5.223, 19.012], [8.543, 5.664, 23.105], [6.058, 7.408, 24.854], [8.4, 7.554, 19.32], [7.429, 3.914, 23.386], [3.121, 0.129, 19.219], [4.765, 2.161, 24.491], [0.279, 1.35, 16.041], [6.019, 2.168, 22.908], [3.453, 9.686, 15.311], [0.808, 7.414, 24.868], [6.019, 9.157, 22.901], [2.18, 3.911, 23.386], [2.181, 0.41, 23.387], [4.661, 3.666, 20.484], [9.548, 9.202, 19.149], [5.783, 8.29, 12.594], [4.944, 2.759, 11.735], [5.013, 3.577, 14.251], [4.85, 10.174, 17.959], [1.726, 9.114, 19.207], [3.115, 7.03, 17.378], [9.152, 5.67, 16.14], [6.34, 9.538, 17.221], [4.096, 2.998, 15.757], [1.485, 3.498, 17.558], [2.438, 2.111, 19.508], [4.566, 8.205, 14.234], [10.056, 3.946, 15.487], [2.398, 0.489, 17.421], [0.952, 9.041, 16.243], [2.82, 1.922, 15.255], [5.527, 5.896, 17.232], [0.759, 6.14, 16.236], [10.495, 2.857, 16.922], [2.473, 7.351, 14.312], [9.07, 6.957, 17.398], [2.476, 6.319, 15.738], [2.79, 4.617, 15.312], [9.369, 6.349, 14.408], [7.773, 0.134, 17.334], [7.396, 5.431, 16.039], [1.872, 10.377, 15.713]]}, "structure_after_r2SCAN": {"cell_angstrom": [10.5, 10.5, 30.0], "elements": "Si O O O O O O Si O Si O O Si O Si Si O O O O O O O Si O Si Si Si O Si O O Si O Si O O O Si Si O O O O O O Si Si O O O O O O Si Si O O O O O Si Si O O O O Si O Si O Si Hf O O Hf O O Hf Hf Hf O O Hf O O Hf O O O O O O Hf Hf O O Hf O O O O O O O O Hf O O Hf O O Hf Hf O O Hf O O O O O O Hf O Hf O O O Hf O O O Hf Hf Hf Hf O O O O O Hf Hf O O O O O O O O W W W O O Lu O O O O Lu O W O O W O O O O W", "tags": "11101010101011101001100101010110001111101001011000011100110100110100000121111222111222112121221211121112111222122122121122212111121221212121222211111111111111111111111111111", "positions_angstrom": [[7.797, 4.054, 11.712], [2.047, 0.863, 11.637], [9.142, 4.58, 12.399], [4.388, 4.452, 5.965], [6.335, 8.867, 15.457], [7.135, 4.186, 5.898], [1.076, 5.353, 13.012], [8.097, 5.47, 6.273], [7.606, 2.452, 11.867], [2.338, 1.19, 5.709], [6.376, 1.493, 9.689], [5.652, 2.505, 7.342], [5.621, 7.659, 9.514], [6.096, 9.105, 10.026], [10.037, 5.835, 12.881], [0.326, 8.301, 8.334], [8.182, 9.136, 11.554], [5.387, 7.601, 7.943], [7.51, 8.94, 6.876], [6.144, 0.289, 12.016], [9.527, 4.0, 17.581], [2.685, 3.723, 7.677], [7.8, 0.941, 7.467], [2.286, 5.049, 11.969], [9.202, 10.196, 5.321], [6.271, 1.711, 11.288], [0.176, 9.542, 5.652], [2.628, 7.682, 10.433], [9.549, 5.746, 5.572], [2.122, 2.153, 10.717], [9.821, 7.079, 11.884], [5.148, 8.707, 5.681], [6.307, 1.23, 8.114], [0.181, 9.492, 7.266], [1.596, 9.92, 12.21], [6.487, 4.778, 12.385], [9.661, 8.287, 9.474], [4.168, 7.341, 10.121], [7.314, 5.284, 8.99], [5.132, 10.328, 5.937], [6.861, 6.625, 9.794], [1.743, 5.409, 5.737], [5.978, 4.854, 8.179], [3.839, 5.051, 12.522], [0.517, 6.892, 7.544], [3.356, 2.014, 9.609], [5.086, 4.016, 12.68], [0.481, 6.482, 5.97], [0.49, 7.967, 5.184], [2.345, 2.781, 5.252], [3.814, 0.568, 5.392], [2.619, 8.728, 11.713], [1.738, 8.342, 9.235], [2.075, 6.197, 10.845], [2.765, 4.144, 6.107], [6.256, 7.944, 6.612], [7.843, 4.286, 10.12], [4.849, 6.193, 15.412], [8.501, 5.274, 7.849], [2.095, 3.507, 11.562], [6.557, 0.323, 5.274], [7.849, 10.387, 6.205], [6.576, 9.28, 11.575], [0.173, 9.56, 11.564], [1.267, 0.123, 5.08], [1.021, 2.357, 9.494], [5.297, 0.058, 7.563], [2.272, 2.344, 8.422], [1.971, 1.234, 7.293], [5.749, 4.013, 6.788], [7.004, 6.656, 5.993], [9.566, 8.492, 11.103], [10.278, 1.784, 24.432], [5.011, 0.247, 20.455], [7.361, 9.031, 19.301], [0.608, 5.306, 20.806], [10.275, 3.276, 20.648], [3.881, 3.533, 24.859], [2.438, 7.032, 23.337], [5.029, 5.281, 24.425], [3.29, 3.705, 19.176], [7.485, 1.787, 19.239], [4.436, 8.305, 19.95], [10.277, 5.283, 24.441], [6.278, 5.282, 22.84], [6.32, 0.031, 24.807], [1.166, 1.771, 20.769], [2.222, 3.602, 21.208], [9.129, 7.035, 24.868], [9.961, 1.722, 18.414], [9.132, 0.04, 24.867], [10.25, 0.268, 20.671], [9.13, 3.532, 24.863], [5.027, 8.779, 24.431], [0.722, 8.883, 20.696], [1.028, 8.777, 22.856], [1.523, 10.079, 13.804], [8.72, 3.482, 19.339], [4.391, 3.719, 17.409], [1.072, 3.535, 24.806], [7.086, 6.986, 20.943], [1.858, 5.24, 19.228], [5.535, 1.649, 16.197], [3.556, 8.78, 23.043], [2.113, 6.989, 21.19], [6.794, 7.358, 17.689], [3.044, 6.988, 19.313], [8.808, 1.785, 23.044], [1.072, 0.034, 24.806], [7.694, 7.034, 23.334], [10.081, 7.222, 20.96], [3.88, 7.032, 24.858], [10.279, 8.783, 24.443], [6.131, 5.076, 20.622], [8.807, 8.786, 23.056], [3.552, 5.282, 23.042], [8.762, 0.104, 19.239], [1.035, 1.782, 22.85], [7.464, 3.544, 21.221], [7.511, 0.071, 21.241], [1.026, 5.286, 22.854], [3.559, 1.781, 23.049], [6.321, 3.538, 24.806], [6.222, 1.78, 20.776], [3.881, 0.03, 24.862], [6.077, 8.966, 20.781], [2.234, -0.066, 21.198], [4.496, 5.553, 19.561], [9.349, 5.361, 19.798], [7.695, 0.035, 23.339], [7.061, 4.781, 18.922], [8.806, 5.285, 23.053], [6.32, 7.028, 24.802], [8.674, 7.202, 19.289], [7.692, 3.535, 23.334], [3.418, -0.234, 19.119], [5.027, 1.782, 24.438], [0.542, 1.041, 15.956], [6.281, 1.788, 22.855], [3.723, 9.461, 15.185], [1.071, 7.034, 24.815], [6.281, 8.778, 22.849], [2.443, 3.531, 23.333], [2.444, 0.031, 23.335], [4.948, 3.273, 20.408], [9.836, 8.844, 19.105], [5.89, 8.197, 12.496], [5.028, 2.708, 11.706], [5.175, 3.425, 14.208], [5.136, 9.824, 17.879], [2.017, 8.764, 19.146], [3.364, 6.679, 17.357], [9.447, 5.38, 16.099], [6.616, 9.135, 17.16], [4.293, 2.714, 15.674], [1.764, 3.12, 17.504], [2.743, 1.746, 19.469], [4.776, 7.906, 14.177], [10.27, 3.656, 15.416], [2.687, 0.2, 17.35], [1.278, 8.722, 16.189], [3.029, 1.642, 15.14], [5.84, 5.506, 17.101], [0.978, 5.836, 16.233], [10.758, 2.544, 16.834], [2.682, 7.081, 14.304], [9.313, 6.636, 17.401], [2.697, 6.027, 15.712], [2.962, 4.326, 15.268], [9.559, 6.184, 14.418], [8.055, -0.278, 17.25], [7.699, 5.04, 16.008], [2.13, 10.095, 15.638]]}, "run_times": ["melt and quench of 2 cells with the learned potential PET-MAD, 64 runs (173 atoms): 2,756 to 6,761 s each on 4 vCPUs (AMD EPYC, Intel Xeon).", "r²SCAN relaxation, 127 runs (173 atoms): 136 to 1,190 s each on 16 vCPUs (AMD EPYC, Intel Xeon).", "HSE06 single point, 4 runs (173 atoms): 491 to 932 s each on 16 vCPUs (AMD EPYC, Intel Xeon)."]}